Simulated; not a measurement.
{"formula": "La2MgO4", "space_group": "I4/mmm", "property": "surface energy and band edges", "of": {"face": "(1 0 1)", "terminations": ["MgO, with O at 0.66 Å beneath it as cut", "O, with La at 0.69 Å beneath it as cut"]}, "method": {"name": "r²SCAN on a slab, with HSE06 for the band edges that are marked so", "program": "dft", "known_error": "In our tests on ten faces, ionisation energies were on average 0.4 eV off in HSE06 and 0.8 in r²SCAN, and up to 1.1 and 1.7 too low (MgO), and seven faces' affinities 0.3 and 0.4 eV off on average, and up to 0.9 and 1.2; the surface energy is untested."}, "notes": ["The cut breaks 23.5 La–O (2.60 to 2.80 Å) and 7.8 Mg–O (1.95 to 2.22 Å) bonds per nm², for the two new faces together.", "The slab's two sides differ, so its energy and stress are their means, and any pair of numbers is in the order of the terminations.", "The slab is bare and stoichiometric. A learned potential (PET-OMat) chose its cut and starting positions, from which r²SCAN relaxed it, with its middle held. A reconstruction may have been missed.", "The remaining notes are on the crystal's structure and ground state.", "The gap in r²SCAN is typically 20 to 30% too narrow, by our tests."], "caution": "The crystal's structure or ground state is in some doubt; see the notes after the results.", "structure": {"cell": {"a": 3.892, "c": 12.539}, "sites": [["La", "4e", 0, 0, 0.363], ["Mg", "2a", 0, 0, 0], ["O", "4c", 0, 0.5, 0], ["O", "4e", 0, 0, 0.1773]], "relaxed_in": "r²SCAN", "starting_structure": "a calculated one from the Alexandria database", "slab": {"atoms": 42, "thickness_A": 22.3, "surface_cell": {"a": 3.89, "b": 6.85, "gamma": 106.5}}}, "values": {"mean_surface_energy_J_per_m2": 0.94, "ionisation_energy_eV": [5.26, 4.64], "electron_affinity_eV": [2.4, 1.77], "ionisation_energy_hse06_eV": [5.91, 5.27], "electron_affinity_hse06_eV": [2.09, 1.45], "mean_tensile_surface_stress_averaged_over_directions_N_per_m": 0.6, "outer_atoms_move_out_from_slab_middle_A": [{"Mg": -0.04, "O": 0.09}, {"O": -0.64}]}, "ground_state": {"method": "r²SCAN", "program": "dft", "energy_above_hull_meV_per_atom": 42, "magnetic_order": "none"}, "notes_on_the_results": {"notes": ["Another cut of this face gives 0.95 J/m².", "The remaining notes are on the crystal's structure and ground state.", "Another structure of this formula, one from the Materials Project in space group Cmce, lies 7 meV per atom below the crystal."]}, "run_times": {"this_property": ["The learned potential PET-OMat, first guess at the structure, which DFT may not use (7 atoms): 10 s on 4 vCPUs (AMD EPYC).", "The learned potential PET-OMat, screening and relaxations of candidate slabs, 3 runs (at most 128 atoms): from 87 s (1 face) to 8.9 min (13 faces) on 16 vCPUs (AMD EPYC), summing to 12 min.", "r²SCAN single point, 8 runs (cell with vacuum): from 13 s (56 atoms, 4 k-points) to 50 s (84 atoms, 12 k-points) on 16 vCPUs (AMD EPYC), summing to 3.5 min.", "r²SCAN single point, 9 runs: from 7 s (7 atoms, 144 k-points) to 38 s (28 atoms, 18 k-points, cell with vacuum) on 4 vCPUs (AMD EPYC), summing to 3.0 min.", "r²SCAN relaxation in a fixed cell, 8 runs (cell with vacuum): from 14 s (28 atoms, 25 k-points, 2 steps) to 76 s (84 atoms, 6 k-points, 9 steps) on 16 vCPUs (AMD EPYC), summing to 4.9 min.", "r²SCAN single point with band energies, 4 runs (cell with vacuum): from 34 s (28 atoms, 36 k-points, bands at 34 k-points) to 1.8 min (84 atoms, 12 k-points, bands at 21 k-points) on 16 vCPUs (AMD EPYC), summing to 4.9 min.", "r²SCAN single point with band energies, 2 runs (7 atoms, bands at 1 k-point): 6 s (147 k-points) and 6 s (72 k-points) on 4 vCPUs (AMD EPYC).", "HSE06 single point with band energies (7 atoms, 147 k-points, bands at 3 k-points): 11 s on 16 vCPUs (AMD EPYC).", "HSE06 single point, 4 runs (cell with vacuum): from 35 s (21 atoms, 16 k-points) to 91 s (56 atoms, 4 k-points) on 16 vCPUs (AMD EPYC), summing to 4.0 min.", "Together these used 8.2 vCPU-hours.", "These runs were for 4 cuts of its faces together."]}}